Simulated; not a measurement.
{"formula": "SrNi2P2", "space_group": "I4/mmm", "property": "electron–phonon coupling and superconductivity", "method": {"name": "Harmonic phonons and their coupling to the electrons by linear response in r²SCAN, without spin–orbit coupling, and then the isotropic Eliashberg equations, with an assumed μ* of 0.13, the conventional value (arXiv:cond-mat/9604124), which we take at the phonons' root mean square energy", "program": "dft", "known_error": "In our tests on 39 superconductors it gave 0.3 to 5.5 times the measured transition temperature, and typically 1.3 times, on 20 its λ was typically 1.5 times the value inferred from experiment, and a few metals that hardly superconduct, or don't, got transitions of up to 12 K."}, "notes": ["The mesh of phonons stands for a supercell 12 Å wide. The electrons' smearing of 0.4 eV, with which the phonons were calculated, can hide a weak charge-density wave. For the sums over the Fermi surface, the phonons and their coupling were interpolated onto a much denser mesh.", "Spin fluctuations are left out, and if they are strong here they would lower the transition, or remove it.", "In our test, V and two compounds of Ni got three to five times their measured transitions, and other crystals that are rich in V, Cr or Ni may too.", "Our own script gets the gap at 0 K, which is Δ and not 2Δ, from the isotropic transition by Mitrović's fit, the coherence length from that gap, and the penetration depth from λ and the plasma energy, as means over directions for a crystal without defects."], "values": {"electron_phonon_coupling_lambda": 0.6, "lambda_by_the_element_that_moves": {"Sr": 0.13, "Ni": 0.29, "P": 0.18}, "three_lowest_branches_share_of_lambda_percent": 35, "most_strongly_coupled_share_of_the_zone_that_gives_half_of_lambda_percent": 42, "superconducting_temperature_K": 2.7, "superconducting_temperature_at_other_mu_star_K": {"0.10": 4.0, "0.16": 1.7}, "superconducting_temperature_anisotropic_K": 3.0, "superconducting_temperature_by_mcmillans_formula_K": 3.1, "superconducting_temperature_by_allen_and_dynes_formula_K": 3.2, "superconducting_gap_meV": 0.42, "gap_spread_percent": 55, "london_penetration_depth_nm": 51, "coherence_length_nm": 160, "sommerfeld_coefficient_with_phonon_enhancement_mJ_per_K2_per_mol_of_formula_units": 11, "states_of_both_spins_at_fermi_level_per_eV_per_atom": 0.58, "plasma_energy_eV": 4.9, "root_mean_square_fermi_speed_1e6_m_per_s": 0.52, "coupling_weighted_logarithmic_mean_phonon_energy_meV": 16, "coupling_weighted_root_mean_square_phonon_energy_meV": 21, "lambda_times_mean_square_phonon_energy_meV2": 280, "phonon_energy_below_which_half_of_lambda_lies_meV": 14, "highest_phonon_energy_meV": 43}, "measured": ["Measured on SrNi2P2 (phase not stated): superconducting temperature 1.4 K (single crystal).", "Measured on SrNi2P2 (Immm): superconducting temperature 1.4 K."], "structure": {"cell": {"a": 3.888, "c": 11.101}, "sites": [["Sr", "2a", 0, 0, 0], ["Ni", "4d", 0, 0.5, 0.25], ["P", "4e", 0, 0, 0.3485]], "relaxed_in": "r²SCAN", "starting_structure": "a calculated one from the Materials Cloud three-dimensional crystals database, as copied in the data set Massive Atomic Diversity"}, "ground_state": {"method": "r²SCAN", "program": "dft", "energy_above_hull_meV_per_atom": 0, "magnetic_order": "none"}, "notes_on_the_results": {"notes": ["The anisotropic transition temperature is from equations that let the gap vary over the Fermi surface, and follow the density of states away from the Fermi level. At a quarter of that temperature, the middle 90% of the states at the Fermi level have gaps of 0.34 to 0.58 meV, a spread of 55% of their mean.", "With an eighth of the points on the mesh for the Fermi surface, λ comes out within 1%, and the transition within 0.1 K. The full mesh's density of states is within 3% of the converged one. The phonons' own mesh wasn't refined. The phonons were calculated directly at none of the wavevectors that would double the primitive cell, so an instability there could be missed."]}, "run_times": {"this_property": ["r²SCAN single point, 2 runs (5 atoms): 5 s (100 k-points) and 10 s (972 k-points) on 4 vCPUs (AMD EPYC).", "r²SCAN relaxation (5 atoms, 512 k-points, 2 steps): 8 s on 4 vCPUs (AMD EPYC).", "r²SCAN DFPT electron–phonon coupling with its ground state, Boltzmann resistivity and Eliashberg equations (5 atoms, 9×9×9 k-mesh, 3×3×3 q-mesh, 22×22×22 fine k- and q-mesh): 15 min on 60 vCPUs (Intel Xeon).", "Together these used 15 vCPU-hours."]}}